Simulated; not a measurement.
{"formula": "HoRh", "space_group": "Pm-3m", "property": "relaxed structure and ground state", "method": {"name": "SCAN", "program": "VASP 6.6.1", "in_general": "The crystal is relaxed with density functional theory in VASP, a plane-wave PAW code, using SCAN, a meta-GGA functional, with spin. DFT starts from a learned potential's guess (PET-MAD or PET-OMat) where that lies near the starting structure, and from the starting structure too where the guess goes far. A few collinear magnetic orders are tried wherever a moment survives, and the relaxation keeps the starting symmetry unless such an order lowers it. All this is at 0 K, for perfectly ordered crystals, without zero-point energy, spin–orbit coupling, a Hubbard U or long-range dispersion forces. VASP gives the energies, forces and stresses, and our own optimiser moves the atoms and the cell, with the stress corrected for the finite cutoff.", "caveats": ["Holding 4f in the core can leave false steps in formation energy against La and Lu, which keep it in the valence. We haven't measured them in SCAN. A frozen 4f shell overstates the lanthanides' contraction. In our r²SCAN tests against measured cells, insulators' volumes were typically 2% too large with Pr or Nd and 1 to 2% too small with Dy to Tm, against 0.5% too large with Y, La or Lu.", "Our PAW files hold the 4f electrons of Ho in the core, as those of a trivalent ion, so its 4f moments and levels are left out unless a method treats that shell by name."]}, "notes": ["Ho is calculated as trivalent, with its 4f electrons held in the core, so their moment and levels are left out.", "Holding 4f in the core can leave false steps in formation energy against La and Lu, which keep it in the valence. We haven't measured them in SCAN. A frozen 4f shell overstates the lanthanides' contraction. In our r²SCAN tests against measured cells, insulators' volumes were typically 2% too large with Pr or Nd and 1 to 2% too small with Dy to Tm, against 0.5% too large with Y, La or Lu."], "values": {"volume_Å3_per_atom": 19.0, "density_g_per_cm3": 11.7, "formation_energy_eV_per_atom": -1.011, "band_gap_eV": 0.0, "magnetic_order_without_4f_moments": "none"}, "structure": {"cell": {"a": 3.362}, "sites": [["Ho", "1a", 0, 0, 0], ["Rh", "1b", 0.5, 0.5, 0.5]], "relaxed_in": "SCAN", "starting_structure": "a measured one from the Crystallography Open Database", "before_relaxation": {"space_group": "Pm-3m", "cell": {"a": 3.377}, "sites": [["Ho", "1a", 0, 0, 0], ["Rh", "1b", 0.5, 0.5, 0.5]]}}, "measured": ["Measured at an unlisted temperature: a = 3.377 Å (Chamard-Bois et al., Solid State Communications 10, 685, 1972; COD 1523385). The relaxed volume is 1.3% smaller."], "notes_on_the_results": {"notes": ["Relaxed HoRh: space group Pm-3m, 2 atoms in the primitive cell, 19.00 Å³ per atom, 11.70 g/cm³", "Neighbours: Ho has 8 Rh at 2.91 Å and 6 Ho at 3.36 Å. Rh has 8 Ho at 2.91 Å and 6 Rh at 3.36 Å.", "Formation energy: −1.011 eV per atom, from hcp Ho (space group P6_3/mmc, with weak ferromagnetic 5d moments in SCAN) and fcc Rh (space group Fm-3m).", "Magnetism: no moments. No lower state came from starting with parallel spins. The first, coarse run had moments, which died in the relaxation. Ho's 4f moment is left out, since its 4f electrons are held in the core.", "Band gap (SCAN): none, so it is a metal. The density of states at the Fermi level, averaged over about 0.1 eV, is 0.39 per eV per atom."]}, "run_times": {"this_calculation": ["VASP, SCAN single point, 3 runs (2 atoms, light settings): from 25 s (11×11×11 k-mesh) to 50 s (11×11×11 k-mesh, spin-polarised) on 4 vCPUs (AMD EPYC), summing to 1.8 min.", "The learned potential PET-OMat, finite-difference Hessian to precondition DFT's relaxation, 3 runs (2 atoms): 8 to 10 s each on 4 vCPUs (AMD EPYC), summing to 28 s.", "VASP, SCAN relaxation, 3 runs (2 atoms, 3 steps): from 2.1 min (2,916 k-points) to 2.9 min (1,372 k-points, spin-polarised) on 4 vCPUs (AMD EPYC), summing to 7.5 min.", "VASP, SCAN single point with band energies (2 atoms, 1,024 k-points, bands at 118 k-points): 65 s on 4 vCPUs (AMD EPYC).", "Together these used 43 vCPU-minutes."]}}